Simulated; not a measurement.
{"formula": "Y2Zn16In", "space_group": "R3m", "property": "optical response and colour of a metal", "method": {"name": "r²SCAN", "program": "dft", "known_error": "In our tests on 21 metals, its reflectance near 633 nm missed the measured one by 4 percentage points in the median, but by 19 to 28 in copper, TiN and AuAl₂, and in an earlier test by 38 in VN."}, "notes": ["The spectrum is that of independent particles, without local fields or spin–orbit coupling. The free electrons' damping isn't calculated, but taken as 0.1 eV. The transitions between bands are smeared by 0.1 eV, and their lifetimes, which would smooth peaks and dips, are left out.", "A reflectance is a flat surface's at normal incidence, and the colour is that of its mirror reflection in daylight. They and ε are means over polarisations. The film is free-standing and has that mean ε, and the sunlight is AM1.5G. The sphere is far smaller than the wavelength, and a value for a range is a mean over photon energy.", "The lowest plasmon is taken as the first energy at which ε₁ rises through zero with an ε₂ under 2, or under 5 if that zero is sharp. The strongest peak of energy loss can lie far higher. Over 8 eV ε₁ often grazes zero, so the plasmon can be many eV wide, and another zero could have counted. Its energy hasn't been tested against measurement."], "values": {"unscreened_plasma_energy_of_free_electrons_eV": 4.42, "least_unscreened_plasma_energy_over_polarisations_eV": 4.24, "polarisation_of_plasmon_and_onset": "along c", "lowest_plasmon_eV": 12.78, "interband_onset_eV": null, "reflectance_percent": {"450 nm": 70, "550 nm": 63, "633 nm": 61, "650 nm": 61}, "permittivity_at_633_nm": {"ε1": 2.3, "ε2": 34}, "interband_ε2": {"0.5 eV": 58, "0.75 eV": 54, "1 eV": 45, "1.25 eV": 34, "1.5 eV": 34, "2 eV": 34, "3 eV": 22, "5 eV": 4.9}, "colour_CIELAB": {"L*": 84, "a*": -1, "b*": -5, "C*": 5}, "sunlight_absorbed_by_an_opaque_piece_percent": 35, "daylight_through_a_10_nm_film_percent": 11, "width_of_hyperbolic_range_eV": 0.0, "absorption_of_a_small_sphere_in_water_um2_per_um3": {"400 to 700 nm": 7.8, "700 to 1350 nm": 3.7}, "mean_interband_ε2_from_800_to_2500_nm": 45}, "structure": {"cell": {"a": 8.963, "c": 13.022}, "sites": [["Y", "3a", 0, 0, 0], ["Y", "3a", 0, 0, 0.3241], ["Zn", "3a", 0, 0, 0.5543], ["Zn", "9b", 0.161, 0.839, 0.493], ["Zn", "9b", 0.1624, 0.8376, 0.1481], ["Zn", "9b", 0.1747, 0.8253, 0.8395], ["Zn", "18c", 0.0004, 0.3027, 0.6596], ["In", "3a", 0, 0, 0.7591]], "relaxed_in": "r²SCAN", "starting_structure": "a calculated one from the Alexandria database"}, "ground_state": {"method": "r²SCAN", "program": "dft", "energy_above_hull_meV_per_atom": 11, "magnetic_order": "none"}, "notes_on_the_results": {"notes": ["The free electrons' plasma energy is 4.42 eV (4.2 across c and 4.8 along c). The plasmon is given for light polarised along c, where the crystal conducts best. That polarisation's ε₁ first rises through zero at 1.30 eV, but with an ε₂ of 28 that is too damped to count as a plasmon. The lowest zero that is sharp, or has little loss, is the plasmon at 12.78 eV.", "For light polarised along c, the ε₂ of the transitions between bands is already over 1 at 0.3 eV, the lowest energy that is looked at, so no onset is given. A clear window, in which it stays under 1 just above the plasmon, is looked for only where the plasmon lies under 5 eV.", "At 633 nm, depending on the polarisation, it reflects 63% across c and 58% along c, a contrast of 5 points.", "The absorption of a small sphere of it in water has no strong, clear peak between 0.5 and 5 eV, but rises to 62 μm² per μm³ by 5 eV. The sphere's plasmon needs ε₁ near −3.5 and a small ε₂.", "From 2.07 eV to 2.35 eV, ε₁ is negative for one polarisation and positive for another, and that is the widest of several such stretches. But to count as hyperbolic it has to be larger in size than ε₂ in both, and no such range is 0.05 eV wide. Within that stretch it comes nearest at 2.30 eV, where ε is −2.8 + 37i across c and 3.5 + 40i along c."]}, "run_times": {"this_property": ["r²SCAN single point with independent-particle optics (19 atoms, 200 k-points, 216 bands, k·p interpolation between the k-points): 3.6 min on 4 vCPUs (AMD EPYC)."]}}